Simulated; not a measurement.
{"material": "amorphous Si₀.₆Al₀.₄O₁.₈ on monolayer WSe₂", "family": "amorphous insulators on monolayer channels", "design": {"channel": "WSe2", "host": "Si", "guest": "Al", "share": 0.4, "nitrogen": 0}, "what": "one cell of amorphous Si₀.₆Al₀.₄O₁.₈", "formula": "Al16O72Si24", "method": "Quenched from the melt with the learned potential PET-MAD, which also gave the vibrations, and relaxed with its cell in r²SCAN (our DFT code). The gap with vibrations is from one snapshot, so its difference from the gap at rest is noisy. A gap is at Γ. It passes over one filled level for every 20 anions, and up to as many empty ones that are spread over fewer than ten atoms. The optical permittivity is from r²SCAN in VASP.", "check_against_measurements": {"summary": "This method failed its check, against 20 barriers for holes by photoemission on MoS₂ and WS₂ of one or more layers. A change of insulator was 1.31 eV off (root mean square), where 0.5 was allowed and predicting no change gives 1.28. The values were 1.0 eV off, and the worst, one each of TiO₂ and ZnO, 2.5 eV. Three changes of channel on silica were 0.95 eV off, against 0.57. Six conduction edges by internal photoemission were from 0.4 eV too low to 1.4 eV too high. These figures are from before hydrogen was tethered to the anions in the melt. The channel's gap, which the barrier for electrons subtracts, is unchecked, as are the density, the permittivity and the bonds.", "properties": {}}, "caveats": ["By our own rule, a cell is partly crystallised if its cations' strongest Bragg peak is over half a perfect crystal's. Glassy ones have 0.15 to 0.4 of it, and some lie between.", "The hybrid's gaps of these glasses can miss those of real films by about 2 eV either way. Silica's is 9.9 eV against a measured 8.9 (Afanas'ev and Stesmans, 2000)."], "quench_ps": 13.8, "partly_crystallised": false, "density_g_cm3": 2.245, "optical_permittivity_zz": 2.175, "gap_ev": {"r2scan": 4.944, "hse06": 6.05, "dielectric_dependent_pbe0": 8.983, "dielectric_dependent_pbe0_with_vibrations": 8.829}, "cations": {"Al": {"anions_around": 4.062, "median_bond_angstrom": 1.77}, "Si": {"anions_around": 4.0, "median_bond_angstrom": 1.612}}, "largest_force_left_ev_angstrom": 0.054, "structure_from_learned_potential": {"lattice_angstrom": [[11.839, 0.0, 0.0], [0.0, 11.839, 0.0], [0.0, 0.0, 11.839]], "sites_fractional": [["Al", 0.7343, 0.5473, 0.5868], ["O", 0.7042, 0.836, 0.7999], ["Si", 0.8535, 0.3132, 0.8222], ["O", 0.2377, 0.3499, 0.1896], ["Si", 0.5443, 0.5208, 0.1281], ["Al", 0.0539, 0.3287, 0.4588], ["Al", 0.1131, 0.1929, 0.9801], ["O", 0.8677, 0.2689, 0.9479], ["O", 0.691, 0.2224, 0.6037], ["O", 0.2312, 0.5342, 0.0648], ["O", 0.7172, 0.3391, 0.7966], ["Si", 0.3516, 0.0115, 0.3262], ["Si", 0.8018, 0.1383, 0.6511], ["O", 0.6785, 0.5928, 0.84], ["O", 0.3306, 0.7233, 0.9095], ["O", 0.3164, 0.975, 0.2034], ["O", 0.2608, 0.0062, 0.4245], ["Si", 0.1509, 0.4255, 0.0993], ["O", 0.4704, 0.9571, 0.3673], ["Al", 0.9799, 0.595, 0.2214], ["O", 0.0801, 0.9489, 0.2064], ["O", 0.3949, 0.3711, 0.3681], ["Al", 0.8772, 0.5215, 0.4068], ["Si", 0.3031, 0.6089, 0.154], ["O", 0.9054, 0.901, 0.7041], ["O", 0.8364, 0.999, 0.8917], ["O", 0.4449, 0.2721, 0.9095], ["O", 0.1602, 0.0799, 0.6444], ["O", 0.201, 0.8828, 0.0209], ["O", 0.8653, 0.124, 0.5338], ["Si", 0.9853, 0.8561, 0.177], ["Si", 0.3843, 0.2466, 0.4183], ["O", 0.7356, 0.0362, 0.706], ["O", 0.0179, 0.0862, 0.0127], ["O", 0.8786, 0.8826, 0.2587], ["Si", 0.154, 0.6678, 0.6321], ["Al", 0.1452, 0.5724, 0.4007], ["O", 0.7726, 0.4861, 0.0213], ["Si", 0.9094, 0.0077, 0.0048], ["O", 0.0804, 0.7763, 0.6062], ["O", 0.643, 0.2328, 0.0214], ["O", 0.8101, 0.3035, 0.1811], ["Si", 0.2063, 0.1296, 0.7608], ["Al", 0.1927, 0.1048, 0.5067], ["O", 0.629, 0.4629, 0.2134], ["O", 0.5163, 0.2824, 0.7092], ["Al", 0.8296, 0.2608, 0.3232], ["Si", 0.3855, 0.9752, 0.8461], ["Si", 0.6661, 0.5446, 0.9628], ["Si", 0.4362, 0.2073, 0.7905], ["O", 0.1541, 0.4201, 0.3956], ["Al", 0.1923, 0.9891, 0.1218], ["O", 0.6423, 0.4408, 0.6114], ["O", 0.934, 0.8829, 0.0497], ["Si", 0.7349, 0.7413, 0.4943], ["Si", 0.63, 0.1781, 0.4764], ["Al", 0.7832, 0.2188, 0.0566], ["O", 0.2201, 0.1393, 0.084], ["Si", 0.605, 0.9471, 0.3872], ["O", 0.6901, 0.6867, 0.6212], ["O", 0.67, 0.9853, 0.2756], ["O", 0.8858, 0.1151, 0.3235], ["O", 0.8544, 0.7954, 0.5042], ["O", 0.6397, 0.8213, 0.4365], ["O", 0.3315, 0.7366, 0.1239], ["O", 0.208, 0.6196, 0.5167], ["O", 0.4995, 0.2107, 0.4807], ["O", 0.9147, 0.3635, 0.395], ["O", 0.2472, 0.5778, 0.2822], ["O", 0.1162, 0.3368, 0.0082], ["O", 0.0081, 0.9667, 0.4776], ["O", 0.274, 0.2282, 0.4915], ["O", 0.3139, 0.2145, 0.7352], ["O", 0.6402, 0.0429, 0.4823], ["Si", 0.9857, 0.4663, 0.6651], ["O", 0.4899, 0.6883, 0.7529], ["O", 0.0202, 0.7247, 0.1773], ["Si", 0.3169, 0.8169, 0.0082], ["Si", 0.7971, 0.932, 0.7773], ["O", 0.1162, 0.1941, 0.8352], ["O", 0.4097, 0.9164, 0.9698], ["O", 0.2634, 0.6887, 0.7099], ["O", 0.5526, 0.4395, 0.0054], ["O", 0.8188, 0.0745, 0.0994], ["O", 0.5999, 0.6256, 0.0558], ["O", 0.0635, 0.1762, 0.4411], ["O", 0.6985, 0.2447, 0.3835], ["O", 0.7487, 0.6064, 0.4447], ["O", 0.4209, 0.5396, 0.1762], ["O", 0.0697, 0.57, 0.6881], ["Al", 0.3192, 0.2195, 0.1626], ["Si", 0.368, 0.7412, 0.7775], ["O", 0.004, 0.5959, 0.3744], ["O", 0.2616, 0.0334, 0.8442], ["O", 0.8786, 0.2125, 0.7318], ["O", 0.4468, 0.2762, 0.1225], ["Al", 0.8078, 0.006, 0.2374], ["O", 0.8463, 0.5355, 0.2539], ["Al", 0.6325, 0.7146, 0.7627], ["Al", 0.7685, 0.4493, 0.1652], ["Si", 0.6382, 0.3306, 0.6866], ["Al", 0.2766, 0.4274, 0.3111], ["O", 0.9246, 0.4232, 0.7813], ["O", 0.3666, 0.1593, 0.3028], ["O", 0.3848, 0.8764, 0.7522], ["O", 0.8791, 0.5094, 0.577], ["Al", 0.9668, 0.8597, 0.5772], ["O", 0.4743, 0.0763, 0.8118], ["O", 0.0432, 0.3653, 0.5976], ["Si", 0.9577, 0.0836, 0.4421], ["Si", 0.5253, 0.2954, 0.0154], ["O", 0.0483, 0.478, 0.1683]]}, "structure_after_r2scan": {"lattice_angstrom": [[11.91, -0.314, -0.126], [-0.314, 11.644, 0.292], [-0.126, 0.292, 12.056]], "sites_fractional": [["Al", 0.7451, 0.5496, 0.5809], ["O", 0.7132, 0.8223, 0.7999], ["Si", 0.8484, 0.3105, 0.8188], ["O", 0.2308, 0.344, 0.1982], ["Si", 0.5457, 0.5225, 0.1263], ["Al", 0.0536, 0.3321, 0.4634], ["Al", 0.1139, 0.19, 0.9806], ["O", 0.856, 0.2712, 0.946], ["O", 0.6903, 0.2168, 0.6017], ["O", 0.2304, 0.5339, 0.0696], ["O", 0.7159, 0.3352, 0.7858], ["Si", 0.3463, 0.006, 0.3352], ["Si", 0.8021, 0.1364, 0.6487], ["O", 0.6752, 0.5823, 0.8396], ["O", 0.3262, 0.7276, 0.9051], ["O", 0.3108, 0.9666, 0.2159], ["O", 0.2566, 0.9979, 0.4315], ["Si", 0.1474, 0.4209, 0.1043], ["O", 0.4666, 0.9553, 0.374], ["Al", 0.9815, 0.5849, 0.2197], ["O", 0.076, 0.9421, 0.2002], ["O", 0.3955, 0.3705, 0.3654], ["Al", 0.8823, 0.5236, 0.4073], ["Si", 0.3097, 0.6078, 0.1533], ["O", 0.917, 0.9069, 0.7201], ["O", 0.8244, 0.0012, 0.8923], ["O", 0.4518, 0.2803, 0.8997], ["O", 0.1545, 0.082, 0.6469], ["O", 0.2055, 0.8794, 0.0235], ["O", 0.8696, 0.1312, 0.5361], ["Si", 0.9727, 0.8527, 0.1754], ["Si", 0.3858, 0.2419, 0.4176], ["O", 0.7391, 0.023, 0.6968], ["O", 0.0048, 0.0927, 0.0109], ["O", 0.8734, 0.879, 0.2599], ["Si", 0.1584, 0.677, 0.6276], ["Al", 0.1556, 0.5797, 0.3978], ["O", 0.7712, 0.4891, 0.0276], ["Si", 0.8949, 0.0117, 0.0062], ["O", 0.0825, 0.7847, 0.6169], ["O", 0.6353, 0.2363, 0.0302], ["O", 0.8076, 0.3016, 0.1825], ["Si", 0.206, 0.1289, 0.7605], ["Al", 0.1859, 0.0941, 0.5083], ["O", 0.6262, 0.4596, 0.2124], ["O", 0.514, 0.2893, 0.6955], ["Al", 0.8316, 0.2612, 0.3241], ["Si", 0.3899, 0.9789, 0.8398], ["Si", 0.6661, 0.5453, 0.9658], ["Si", 0.436, 0.2172, 0.7845], ["O", 0.1612, 0.4251, 0.4058], ["Al", 0.1949, 0.978, 0.1254], ["O", 0.6526, 0.436, 0.5923], ["O", 0.9156, 0.8835, 0.0527], ["Si", 0.738, 0.7493, 0.497], ["Si", 0.631, 0.1778, 0.4745], ["Al", 0.7763, 0.2219, 0.0588], ["O", 0.2173, 0.1329, 0.0855], ["Si", 0.6013, 0.9473, 0.3888], ["O", 0.6922, 0.681, 0.6194], ["O", 0.6667, 0.9872, 0.2783], ["O", 0.8824, 0.1132, 0.3288], ["O", 0.8512, 0.8183, 0.5199], ["O", 0.6379, 0.82, 0.4382], ["O", 0.3421, 0.7378, 0.1175], ["O", 0.2052, 0.6461, 0.5086], ["O", 0.5025, 0.2074, 0.4766], ["O", 0.9182, 0.3635, 0.3975], ["O", 0.2556, 0.5778, 0.2806], ["O", 0.1149, 0.334, 0.0125], ["O", 0.0161, 0.9777, 0.4898], ["O", 0.2794, 0.2168, 0.4919], ["O", 0.3121, 0.2218, 0.7338], ["O", 0.6416, 0.0412, 0.481], ["Si", 0.9895, 0.4634, 0.6608], ["O", 0.4898, 0.6884, 0.7582], ["O", 0.0057, 0.7213, 0.1713], ["Si", 0.3187, 0.8182, 0.0026], ["Si", 0.8021, 0.9282, 0.7805], ["O", 0.1242, 0.1882, 0.8393], ["O", 0.4131, 0.9213, 0.9646], ["O", 0.2699, 0.6916, 0.7041], ["O", 0.5504, 0.443, 0.0073], ["O", 0.8108, 0.0741, 0.1002], ["O", 0.6069, 0.6297, 0.0524], ["O", 0.0656, 0.1832, 0.4393], ["O", 0.7018, 0.2496, 0.3838], ["O", 0.7633, 0.6203, 0.4445], ["O", 0.4245, 0.539, 0.172], ["O", 0.0783, 0.5681, 0.6801], ["Al", 0.3117, 0.2176, 0.1669], ["Si", 0.372, 0.7436, 0.7773], ["O", 0.0137, 0.5923, 0.3679], ["O", 0.265, 0.0263, 0.835], ["O", 0.8735, 0.2093, 0.7355], ["O", 0.4342, 0.2755, 0.1127], ["Al", 0.8043, 0.0032, 0.2395], ["O", 0.8455, 0.5297, 0.2584], ["Al", 0.634, 0.7044, 0.7583], ["Al", 0.7634, 0.4472, 0.1686], ["Si", 0.6404, 0.3273, 0.675], ["Al", 0.274, 0.4232, 0.3157], ["O", 0.9255, 0.4224, 0.7754], ["O", 0.3635, 0.1564, 0.3051], ["O", 0.3959, 0.8816, 0.75], ["O", 0.8862, 0.5092, 0.5708], ["Al", 0.9712, 0.8691, 0.5947], ["O", 0.4771, 0.0869, 0.8066], ["O", 0.0412, 0.3613, 0.5994], ["Si", 0.9567, 0.0895, 0.4471], ["Si", 0.5198, 0.2966, 0.0138], ["O", 0.0469, 0.4698, 0.1701]]}, "run_times": ["r²SCAN and HSE06 on the channel in our DFT code, 2 runs (3 to 12 atoms): 24 to 45 s each on 16 vCPUs (AMD EPYC, Intel Xeon).", "melt, quench and vibrations of the glass with PET-MAD, 6 runs (112 atoms): 2,626 to 3,510 s each on 4 vCPUs (AMD EPYC).", "r²SCAN relaxation of the glass in our DFT code, 6 runs (112 atoms): 91 to 248 s each on 16 vCPUs (AMD EPYC, Intel Xeon).", "levels of the glass in our DFT code, once with HSE06 and twice with dielectric-dependent PBE0, 6 runs (112 atoms): 170 to 353 s each on 16 vCPUs (AMD EPYC, Intel Xeon).", "melt and quench of the film with PET-MAD, 16 runs (152 atoms): 1,633 to 2,027 s each on 4 vCPUs (AMD EPYC).", "relaxation of the sheet on the film with PET-MAD and D3, 16 runs (188 atoms): 187 to 802 s each on 4 vCPUs (AMD EPYC, Intel Xeon).", "r²SCAN+rVV10 relaxation of the stack in our DFT code, 16 runs (188 atoms): 64 to 262 s each on 16 vCPUs (AMD EPYC, Intel Xeon)."]}